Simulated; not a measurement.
{"material": "amorphous SiO₂/largely crystalline HfO₂ with an oxide layer of 75% Na and 25% Tb", "family": "dipole layers between amorphous silica and largely crystalline hafnia", "design": {"dopant": "Na", "codopant": "Tb", "share": 25}, "added_cations_1e14_per_cm2": {"Na": 5.44, "Tb": 1.81}, "method": "Learned potentials made this structure. NEP89 quenched the two films, and PET-MAD relaxed them, and then, with every mass set to 25 u, melted the middle of the stack at 5000 K, held it at 3200 K for 4.5 ps, cooled it to 1400 K in 9 ps and then to 100 K, and relaxed it. r²SCAN in our DFT code at 500 eV (PAW, Γ point, dipole correction) then relaxed it for up to 12 steps, towards 0.12 eV/Å. Atoms tagged 0 stayed where the potentials put them, and those tagged 2 moved as one body. The undoped stacks' and crystalline oxides' values were calculated beforehand in our DFT code, with the same PAW files. A threshold shift is the vacuum step of a blank, which is the same stack with a layer of HfO₂, less this stack's. The learned potential is poor for open 4f shells, so it melted Y in place of Tb, and only the DFT relaxation tells the two apart. There Tb is trivalent, with its 4f electrons held in the core, so their levels are left out of the gap.", "check_against_measurements": "This method missed its check: for six elements, differences between mean shifts were 0.32 V off, where 0.25 was allowed and predicting no change gives 0.44. That supports a large change's direction, and not its size. The other quantities are unchecked. No measured shift was compared for Na. No measured shift was compared for Tb.", "limits": "There is no silicon channel, gate metal or fixed charge, and the layer was put at the interface by hand. The potentials have no explicit long-range electrostatics. PET-MAD's energies favour large dipoles more than r²SCAN's do, so it probably exaggerates differences between layers. The slab's free faces can set its gap. The melt's height is fixed by an assumed volume for each oxide, which the added thickness mostly repeats.", "note": "This is one small glass. Its step scatters from glass to glass by 0.6 to 1.2 V, depending on the layer, so only the mean of many is a prediction. A state's shares are as our DFT code divides it among the atoms, and another division would give other shares.", "caution": "Some of these results are doubtful; see the notes after them.", "zero_of_the_shifts": "The blank only adds HfO₂ to HfO₂, which should shift nothing, yet its vacuum step lies 0.26 ± 0.05 V from that of the stack with no layer, for an unknown cause. So the zero of these shifts is unsure by about that much, and those from the blank were mostly more negative than the measured ones.", "threshold_shift_of_all_cells_V": {"mean": -1.317, "standard_error": 0.083, "cells": 126, "mean_from_the_stack_with_no_layer": -1.059}, "r2SCAN": {"vacuum_step_hafnia_less_silica_eV": -1.276, "slab_gap_eV": 3.604, "highest_filled_state_shares": {"O": 0.93, "Si": 0.05, "Hf": 0.0, "Na": 0.03, "Tb": 0.0}, "lowest_empty_state_shares": {"O": 0.46, "Si": 0.01, "Hf": 0.49, "Na": 0.03, "Tb": 0.01}, "threshold_shift_V": 0.047, "largest_force_left_eV_per_angstrom": 0.097, "dopants": {"Na": {"effective_coordination_number": 4.01, "oxygen_bond_angstrom": 2.406, "share_of_its_oxygens_on_Si": 0.62, "share_of_its_oxygens_on_Hf": 0.58}, "Tb": {"effective_coordination_number": 5.38, "oxygen_bond_angstrom": 2.285, "share_of_its_oxygens_on_Si": 0.2, "share_of_its_oxygens_on_Hf": 0.9}}, "Si_O_Si_bridges": 43, "oxygens_on_one_Si": 10, "O_O_bonds": 0}, "structure_from_the_learned_potentials": {"cell_angstrom": [10.5, 10.5, 29.0], "elements": "O Si O O Si Si O O O O O Si O Si O Si O O Si O O O O Si Si O Si O Si O Si O O O Si Si O O Si O O O Si O Si O Si Si Si O O O Si Si O O O Si O O O O O O O Si O O O O O O O O O Hf Hf O O O O O O O O Hf O O O O O O O Hf O O O O O O Hf Hf O O O O Hf O Hf Hf O O O Hf Hf O O O O Hf O O O Hf O Hf O O O Hf Hf Hf O Hf O Hf O Hf Hf Hf Hf O O Hf Na O Tb Tb Na Na O Na O O Na Na O O", "tags": "10000011001001100010110110111100101010111001000100110000111000100000101021221112222212211222121221111221111112211112122111212222222222111122111111111111111111", "positions_angstrom": [[8.283, 9.6, 9.915], [5.124, 1.172, 6.492], [5.323, 3.706, 8.83], [8.865, 1.651, 6.195], [7.66, 2.62, 6.714], [10.136, 1.412, 7.165], [1.576, 0.282, 12.742], [3.848, 0.371, 10.683], [8.237, 4.099, 6.461], [4.528, 6.225, 8.836], [10.309, 8.795, 12.296], [8.641, 9.618, 8.322], [7.549, 8.554, 5.47], [5.063, 1.892, 14.415], [4.808, 3.42, 14.782], [0.167, 6.698, 8.856], [8.772, 8.165, 7.62], [3.753, 8.69, 9.297], [2.896, 9.99, 9.678], [9.89, 0.076, 8.043], [8.745, 3.005, 10.534], [4.916, 1.401, 12.852], [0.75, 8.021, 8.06], [9.516, 7.484, 11.776], [1.354, 9.297, 12.144], [2.434, 0.303, 8.356], [7.126, 8.865, 10.816], [7.946, 7.915, 11.81], [2.043, 4.15, 11.223], [3.26, 4.254, 10.167], [5.025, 7.752, 8.88], [9.002, 6.321, 5.651], [6.101, 1.806, 10.56], [10.246, 2.674, 8.194], [0.914, 1.691, 12.21], [6.013, 2.256, 9.027], [2.137, 2.79, 12.127], [3.163, 4.462, 7.432], [10.155, 2.809, 9.882], [9.458, 4.616, 14.997], [6.218, 9.97, 11.594], [3.552, 1.296, 6.112], [1.809, 5.321, 7.13], [2.292, 8.3, 12.969], [9.44, 5.14, 6.68], [1.423, 5.681, 8.683], [2.34, 0.419, 6.746], [9.494, 6.139, 14.474], [8.935, 7.883, 6.011], [7.305, 10.165, 7.597], [1.679, 9.4, 10.554], [10.198, 2.055, 13.162], [4.047, 4.688, 8.824], [1.264, 8.144, 6.511], [5.156, 1.198, 8.13], [0.493, 4.634, 6.41], [6.194, 7.906, 9.956], [5.218, 0.772, 11.416], [0.394, 1.492, 10.636], [9.471, 5.82, 8.157], [0.996, 1.225, 6.34], [10.416, 8.448, 5.607], [9.549, 6.231, 12.804], [2.024, 6.709, 6.264], [6.22, 2.295, 6.002], [6.49, 9.203, 6.549], [7.465, 2.416, 8.318], [5.609, 8.139, 7.404], [10.135, 7.068, 10.336], [2.268, 9.375, 6.223], [0.612, 4.049, 10.451], [5.518, 10.246, 5.814], [4.466, 4.999, 23.48], [2.589, 4.99, 15.216], [6.95, 10.248, 21.712], [8.425, 3.248, 23.099], [9.249, 6.317, 19.393], [5.535, 5.841, 16.738], [8.139, 6.915, 14.997], [1.7, 3.245, 21.713], [4.468, 8.497, 23.476], [6.947, 3.249, 21.717], [9.672, 3.257, 21.512], [4.468, 1.498, 23.477], [0.984, 8.448, 19.896], [5.835, 4.999, 22.007], [4.425, 10.25, 21.52], [5.765, 5.16, 19.756], [2.729, 2.8, 16.923], [1.7, 6.745, 21.716], [2.026, 1.493, 23.527], [9.72, 1.5, 23.465], [8.182, 1.978, 19.267], [0.587, 4.996, 21.998], [7.474, 0.055, 17.338], [7.28, 8.5, 23.528], [2.025, 4.993, 23.528], [0.386, 1.492, 19.873], [3.9, 8.022, 18.981], [5.887, 8.311, 16.882], [0.652, 10.217, 18.987], [0.59, 8.494, 21.996], [4.422, 6.75, 21.521], [2.832, 5.388, 17.796], [6.544, 1.481, 14.966], [2.658, 0.382, 19.004], [6.015, 10.314, 16.08], [1.045, 0.047, 17.022], [6.079, 7.253, 15.204], [0.59, 1.494, 21.996], [7.281, 1.497, 23.527], [0.499, 6.694, 14.894], [5.787, 1.303, 19.857], [7.638, 10.496, 19.275], [6.489, 3.29, 19.269], [2.026, 8.496, 23.527], [9.283, 9.546, 18.87], [6.949, 6.748, 21.717], [1.703, 10.246, 21.71], [2.85, 0.909, 16.975], [7.705, 7.108, 18.519], [4.365, 6.918, 14.229], [9.719, 5.001, 23.473], [9.893, 3.158, 19.281], [9.72, 8.497, 23.468], [8.426, 6.746, 23.1], [4.42, 3.254, 21.522], [9.673, 6.749, 21.511], [7.278, 4.998, 23.53], [3.171, 3.244, 23.106], [8.426, 10.247, 23.097], [5.837, 1.498, 22.005], [9.676, 10.249, 21.511], [3.172, 10.244, 23.103], [6.175, 8.911, 19.749], [4.067, 4.312, 16.54], [4.66, 0.104, 17.56], [5.741, 6.966, 18.512], [3.172, 6.744, 23.106], [5.838, 8.499, 22.005], [4.368, 9.962, 19.428], [10.33, 3.242, 17.406], [0.438, 4.965, 19.905], [2.437, 6.428, 13.854], [8.974, 8.346, 16.899], [6.149, 9.11, 14.501], [0.848, 4.98, 16.584], [2.142, 6.66, 19.336], [10.086, 2.066, 15.392], [7.293, 3.663, 15.872], [2.106, 5.422, 12.218], [4.151, 9.394, 13.505], [0.049, 6.598, 17.945], [5.649, 3.269, 17.557], [9.316, 4.004, 12.431], [8.526, 1.114, 11.664], [4.083, 0.781, 15.207], [8.322, 4.533, 19.21]]}, "structure_after_r2SCAN": {"cell_angstrom": [10.5, 10.5, 29.0], "elements": "O Si O O Si Si O O O O O Si O Si O Si O O Si O O O O Si Si O Si O Si O Si O O O Si Si O O Si O O O Si O Si O Si Si Si O O O Si Si O O O Si O O O O O O O Si O O O O O O O O O Hf Hf O O O O O O O O Hf O O O O O O O Hf O O O O O O Hf Hf O O O O Hf O Hf Hf O O O Hf Hf O O O O Hf O O O Hf O Hf O O O Hf Hf Hf O Hf O Hf O Hf Hf Hf Hf O O Hf Na O Tb Tb Na Na O Na O O Na Na O O", "tags": "10000011001001100010110110111100101010111001000100110000111000100000101021221112222212211222121221111221111112211112122111212222222222111122111111111111111111", "positions_angstrom": [[8.292, 9.589, 9.916], [5.124, 1.172, 6.492], [5.323, 3.706, 8.83], [8.865, 1.651, 6.195], [7.66, 2.62, 6.714], [10.136, 1.412, 7.165], [1.622, 0.272, 12.741], [3.85, 0.382, 10.661], [8.237, 4.099, 6.461], [4.528, 6.225, 8.836], [10.384, 8.76, 12.342], [8.641, 9.618, 8.322], [7.549, 8.554, 5.47], [5.265, 1.85, 14.339], [5.054, 3.386, 14.697], [0.167, 6.698, 8.856], [8.772, 8.165, 7.62], [3.753, 8.69, 9.297], [2.894, 9.988, 9.674], [9.89, 0.076, 8.043], [8.768, 2.958, 10.55], [4.971, 1.392, 12.799], [0.75, 8.021, 8.06], [9.571, 7.477, 11.785], [1.425, 9.278, 12.157], [2.434, 0.303, 8.356], [7.151, 8.827, 10.812], [7.995, 7.9, 11.812], [2.058, 4.141, 11.219], [3.265, 4.224, 10.153], [5.025, 7.752, 8.88], [9.002, 6.321, 5.651], [6.137, 1.767, 10.537], [10.246, 2.674, 8.194], [0.945, 1.67, 12.206], [6.013, 2.256, 9.027], [2.145, 2.793, 12.139], [3.163, 4.462, 7.432], [10.176, 2.791, 9.886], [9.654, 4.576, 14.94], [6.21, 9.921, 11.57], [3.552, 1.296, 6.112], [1.809, 5.321, 7.13], [2.421, 8.303, 12.943], [9.44, 5.14, 6.68], [1.423, 5.681, 8.683], [2.34, 0.419, 6.746], [9.69, 6.097, 14.429], [8.935, 7.883, 6.011], [7.305, 10.165, 7.597], [1.685, 9.393, 10.555], [10.225, 1.998, 13.168], [4.047, 4.688, 8.824], [1.264, 8.144, 6.511], [5.156, 1.198, 8.13], [0.493, 4.634, 6.41], [6.213, 7.874, 9.947], [5.238, 0.74, 11.375], [0.438, 1.484, 10.628], [9.471, 5.82, 8.157], [0.996, 1.225, 6.34], [10.416, 8.448, 5.607], [9.651, 6.191, 12.764], [2.024, 6.709, 6.264], [6.22, 2.295, 6.002], [6.49, 9.203, 6.549], [7.465, 2.416, 8.318], [5.609, 8.139, 7.404], [10.149, 7.09, 10.326], [2.268, 9.375, 6.223], [0.62, 4.042, 10.458], [5.518, 10.246, 5.814], [4.782, 4.941, 23.383], [2.842, 4.954, 15.12], [7.267, 10.19, 21.615], [8.742, 3.19, 23.002], [9.555, 6.256, 19.299], [5.78, 5.824, 16.66], [8.362, 6.893, 14.967], [2.017, 3.187, 21.616], [4.784, 8.439, 23.379], [7.264, 3.191, 21.619], [9.989, 3.199, 21.415], [4.785, 1.44, 23.38], [1.271, 8.393, 19.796], [6.152, 4.941, 21.91], [4.742, 10.192, 21.422], [6.072, 5.11, 19.662], [3.051, 2.746, 16.866], [2.017, 6.687, 21.618], [2.342, 1.435, 23.43], [10.037, 1.442, 23.368], [8.481, 1.917, 19.178], [0.903, 4.937, 21.901], [7.796, 0.049, 17.184], [7.596, 8.441, 23.43], [2.342, 4.935, 23.431], [0.703, 1.439, 19.781], [4.208, 7.969, 18.882], [6.184, 8.288, 16.805], [0.938, 10.168, 18.895], [0.906, 8.436, 21.899], [4.738, 6.692, 21.424], [3.092, 5.326, 17.688], [6.77, 1.426, 14.796], [2.945, 0.29, 18.916], [6.293, 10.279, 15.981], [1.318, 0.022, 16.928], [6.302, 7.225, 15.127], [0.907, 1.436, 21.898], [7.597, 1.439, 23.429], [0.702, 6.65, 14.824], [6.086, 1.243, 19.756], [7.927, 10.455, 19.129], [6.794, 3.244, 19.168], [2.342, 8.438, 23.43], [9.57, 9.507, 18.756], [7.266, 6.69, 21.62], [2.019, 10.188, 21.613], [3.138, 0.86, 16.912], [8.011, 7.056, 18.447], [4.556, 6.928, 14.164], [10.035, 4.942, 23.375], [10.189, 3.088, 19.188], [10.037, 8.438, 23.37], [8.743, 6.688, 23.003], [4.737, 3.195, 21.424], [9.99, 6.691, 21.414], [7.595, 4.94, 23.433], [3.488, 3.186, 23.008], [8.743, 10.188, 23.0], [6.154, 1.439, 21.908], [9.993, 10.191, 21.414], [3.489, 10.186, 23.006], [6.484, 8.862, 19.639], [4.334, 4.283, 16.455], [4.967, 0.071, 17.483], [6.045, 6.93, 18.429], [3.489, 6.686, 23.008], [6.155, 8.44, 21.908], [4.672, 9.914, 19.339], [10.627, 3.126, 17.316], [0.742, 4.893, 19.804], [2.622, 6.415, 13.801], [9.275, 8.267, 16.804], [6.385, 9.066, 14.411], [1.094, 4.899, 16.492], [2.452, 6.601, 19.257], [10.349, 1.77, 15.433], [7.569, 3.538, 15.729], [2.174, 5.43, 12.184], [4.352, 9.298, 13.465], [0.341, 6.546, 17.852], [5.965, 3.24, 17.455], [9.352, 3.957, 12.457], [8.552, 1.091, 11.732], [4.33, 0.726, 15.152], [8.629, 4.475, 19.113]]}, "notes_on_the_results": {"known_limit": "Where our DFT code holds a lanthanide's 4f shell in the core, it uses pslibrary's PAW files with an added f projector. That projector was set by agreement with VASP, so a repeat in VASP isn't wholly independent. "}, "run_times": ["melt and quench of 2 cells with the learned potential PET-MAD, 64 runs (158 atoms): 2,491 to 6,196 s each on 4 vCPUs (AMD EPYC, Intel Xeon).", "r²SCAN relaxation in our DFT code, 127 runs (158 atoms): 100 to 1,220 s each on 16 vCPUs (AMD EPYC, Intel Xeon).", "HSE06 single point in our DFT code, 4 runs (158 atoms): 748 to 918 s each on 16 vCPUs (Intel Xeon)."]}